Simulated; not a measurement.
{"material": "amorphous SiO₂/largely crystalline HfO₂ with an oxide layer of 75% Sc and 25% Nb", "family": "dipole layers between amorphous silica and largely crystalline hafnia", "design": {"dopant": "Sc", "codopant": "Nb", "share": 25}, "added_cations_1e14_per_cm2": {"Nb": 1.81, "Sc": 5.44}, "method": "Learned potentials made this structure. NEP89 quenched the two films, and PET-MAD relaxed them, and then, with every mass set to 25 u, melted the middle of the stack at 5000 K, held it at 3200 K for 4.5 ps, cooled it to 1400 K in 9 ps and then to 100 K, and relaxed it. r²SCAN at 500 eV (PAW, Γ point, dipole correction) then relaxed it for up to 12 steps, towards 0.12 eV/Å. Atoms tagged 0 stayed where the potentials put them, and those tagged 2 moved as one body. The undoped stacks' and crystalline oxides' values were calculated beforehand in the DFT code, with the same PAW files. A threshold shift is the vacuum step of a blank, which is the same stack with a layer of HfO₂, less this stack's.", "check_against_measurements": "This method missed its check: for six elements, differences between mean shifts were 0.32 V off, where 0.25 was allowed and predicting no change gives 0.44. That supports a large change's direction, and not its size. The other quantities are unchecked. No measured shift was compared for Nb. Measured with Sc alone, in other stacks: −0.05 V for a whole film of its oxide, with fixed charge taken out (Adachi et al., ECS Transactions 11(4), 157, 2007).", "limits": "There is no silicon channel, gate metal or fixed charge, and the layer was put at the interface by hand. The potentials have no explicit long-range electrostatics. PET-MAD's energies favour large dipoles more than r²SCAN's do, so it probably exaggerates differences between layers. The slab's free faces can set its gap. The melt's height is fixed by an assumed volume for each oxide, which the added thickness mostly repeats.", "note": "This is one small glass. Its step scatters from glass to glass by 0.6 to 1.2 V, depending on the layer, so only the mean of many is a prediction. A state's shares are as the DFT code divides it among the atoms, and another division would give other shares.", "zero_of_the_shifts": "The blank only adds HfO₂ to HfO₂, which should shift nothing, yet its vacuum step lies 0.26 ± 0.05 V from that of the stack with no layer, for an unknown cause. So the zero of these shifts is unsure by about that much, and those from the blank were mostly more negative than the measured ones. This layer's mean shift is negative from the blank and positive from the stack with no layer, so the calculation doesn't show which way it moves a threshold.", "threshold_shift_of_all_cells_V": {"mean": -0.209, "standard_error": 0.058, "cells": 128, "mean_from_the_stack_with_no_layer": 0.055}, "r2SCAN": {"vacuum_step_hafnia_less_silica_eV": -0.839, "slab_gap_eV": 3.38, "highest_filled_state_shares": {"O": 0.96, "Si": 0.0, "Hf": 0.04, "Sc": 0.0, "Nb": 0.0}, "lowest_empty_state_shares": {"O": 0.3, "Si": 0.0, "Hf": 0.06, "Sc": 0.04, "Nb": 0.6}, "threshold_shift_V": -0.711, "largest_force_left_eV_per_angstrom": 0.402, "dopants": {"Nb": {"effective_coordination_number": 4.4, "oxygen_bond_angstrom": 1.914, "share_of_its_oxygens_on_Si": 0.0, "share_of_its_oxygens_on_Hf": 0.78}, "Sc": {"effective_coordination_number": 4.21, "oxygen_bond_angstrom": 2.036, "share_of_its_oxygens_on_Si": 0.54, "share_of_its_oxygens_on_Hf": 0.69}}, "Si_O_Si_bridges": 40, "oxygens_on_one_Si": 16, "O_O_bonds": 0}, "structure_from_the_learned_potentials": {"cell_angstrom": [10.5, 10.5, 29.0], "elements": "O O Si O O O O O O O Si O O O Si Si O O Si Si O O Si Si O O Si O Si Si O Si Si Si Si Si O Si Si O Si O Si O O O O O Si O O O O O O Si O O O O O O O Si O O Si O O O O O Hf O O Hf O O O O O Hf Hf Hf O Hf O O O O Hf O O O Hf O O Hf Hf O O O O O O O Hf O O O Hf Hf Hf O O O O O O O O Hf O O O Hf Hf Hf O Hf O Hf O O Hf O O O O Hf Hf Hf O O Sc Nb Sc O O Sc O Nb Sc O O O O O O Sc O Sc O O O O", "tags": "0101110100101101000010010111110001110000000001010000111101111101111110002112122122111122222122111122112112122111211221212211211212222112112212211111111111111111111111", "positions_angstrom": [[8.918, 8.432, 8.428], [5.493, 1.169, 11.254], [9.775, 1.052, 7.194], [9.087, 9.44, 10.982], [10.292, 7.184, 10.133], [6.33, 9.4, 10.391], [4.837, 8.443, 8.026], [2.301, 8.418, 12.22], [6.283, 1.078, 8.642], [0.777, 1.049, 6.607], [8.622, 4.134, 14.284], [5.702, 6.305, 5.598], [1.226, 10.287, 10.643], [5.076, 6.997, 10.05], [7.134, 6.383, 6.47], [9.619, 7.846, 16.693], [3.78, 4.45, 5.343], [2.109, 9.531, 5.482], [1.842, 8.138, 6.324], [5.511, 2.351, 7.996], [0.192, 9.942, 13.019], [2.535, 3.349, 7.296], [4.111, 5.93, 5.994], [8.094, 4.297, 10.508], [6.579, 3.515, 7.774], [9.895, 7.126, 12.674], [0.608, 1.11, 9.945], [1.314, 5.671, 11.684], [10.356, 6.23, 11.437], [8.996, 8.138, 9.993], [4.159, 5.885, 7.617], [8.142, 3.76, 7.496], [2.794, 3.078, 8.866], [1.639, 9.869, 12.186], [2.539, 4.654, 11.518], [9.277, 2.242, 12.122], [8.94, 2.442, 6.895], [2.239, 0.499, 6.18], [9.228, 8.556, 6.838], [8.087, 7.658, 6.068], [5.133, 6.892, 8.461], [8.111, 5.044, 6.47], [3.501, 2.99, 6.032], [4.367, 2.756, 9.065], [4.866, 2.257, 6.522], [0.022, 2.004, 11.177], [2.849, 6.98, 5.675], [6.646, 4.867, 10.84], [3.508, 9.333, 8.356], [3.264, 0.193, 7.462], [6.653, 6.576, 8.012], [2.259, 8.384, 7.892], [7.704, 7.327, 10.558], [2.498, 3.558, 12.714], [3.822, 5.571, 11.963], [5.509, 0.24, 9.952], [0.204, 7.961, 6.38], [2.528, 4.244, 9.955], [7.977, 2.831, 11.327], [4.311, 6.539, 17.142], [7.568, 3.091, 14.928], [10.384, 7.77, 19.584], [8.663, 4.085, 9.006], [9.15, 9.83, 12.55], [3.994, 10.116, 9.708], [9.346, 4.981, 11.251], [6.199, 7.861, 10.886], [1.832, 1.876, 9.283], [9.595, 3.2, 13.367], [9.102, 10.183, 6.585], [2.8, 1.732, 5.25], [9.939, 0.973, 8.814], [10.405, 7.977, 23.324], [5.611, 2.533, 19.844], [6.722, 1.034, 17.402], [6.905, 2.729, 23.326], [8.624, 5.272, 20.031], [1.658, 4.022, 23.698], [3.405, 1.254, 21.937], [1.767, 5.52, 20.142], [10.404, 9.228, 21.74], [3.405, 2.728, 23.324], [3.432, 4.239, 14.347], [10.466, 5.871, 19.187], [9.591, 6.426, 17.432], [5.824, 5.352, 12.633], [8.655, 1.583, 23.75], [3.405, 6.505, 21.938], [6.906, 6.504, 21.938], [8.654, 9.272, 23.698], [8.656, 5.392, 22.226], [9.598, 5.08, 15.133], [10.406, 6.506, 21.934], [1.654, 1.581, 23.748], [3.532, 2.773, 19.94], [8.565, 10.471, 20.059], [1.979, 0.909, 15.845], [10.321, 2.64, 19.658], [3.405, 7.978, 23.325], [5.155, 1.582, 23.75], [0.052, 1.071, 18.375], [8.524, 0.878, 12.659], [10.405, 1.255, 21.938], [10.139, 9.184, 17.456], [5.904, 0.691, 14.478], [5.156, 6.832, 23.75], [7.33, 9.946, 15.347], [6.904, 9.227, 21.742], [10.404, 3.979, 21.744], [3.323, 3.918, 18.36], [6.873, 4.244, 19.562], [10.328, 9.642, 19.536], [6.906, 7.977, 23.325], [6.546, 3.989, 17.593], [4.25, 2.618, 15.69], [5.151, 4.022, 23.699], [8.652, 4.024, 23.7], [3.4, 1.22, 18.603], [6.905, 1.255, 21.938], [8.194, 2.573, 19.61], [8.658, 6.831, 23.75], [5.155, 0.141, 22.225], [0.114, 3.965, 18.331], [1.643, 2.412, 20.324], [3.405, 3.978, 21.74], [6.221, 2.615, 16.294], [6.894, 1.026, 19.407], [1.654, 0.142, 22.223], [5.109, 5.257, 20.014], [5.155, 5.392, 22.226], [5.154, 9.272, 23.698], [8.654, 0.143, 22.225], [6.905, 3.977, 21.742], [0.073, 7.543, 15.397], [3.372, 5.954, 18.918], [1.653, 9.272, 23.696], [4.769, 5.797, 14.354], [1.938, 3.87, 15.773], [3.405, 9.226, 21.741], [10.405, 2.728, 23.326], [0.926, 5.63, 15.963], [1.654, 5.392, 22.226], [1.654, 6.832, 23.75], [5.192, 10.4, 20.052], [2.687, 2.452, 17.02], [4.262, 8.251, 16.494], [6.333, 1.869, 12.78], [8.884, 0.512, 15.647], [8.18, 8.111, 15.982], [8.832, 7.04, 14.208], [1.729, 10.145, 20.081], [3.486, 9.745, 19.434], [3.401, 7.231, 13.28], [2.64, 0.399, 12.96], [5.878, 9.066, 16.551], [3.708, 8.771, 14.747], [5.764, 7.488, 12.407], [5.28, 3.473, 13.24], [2.24, 6.02, 14.48], [3.52, 0.417, 14.617], [3.735, 7.918, 19.435], [0.119, 0.429, 16.5], [1.685, 6.242, 17.696], [8.145, 9.058, 13.589], [3.194, 9.401, 17.494], [7.705, 5.321, 13.575]]}, "structure_after_r2SCAN": {"cell_angstrom": [10.5, 10.5, 29.0], "elements": "O O Si O O O O O O O Si O O O Si Si O O Si Si O O Si Si O O Si O Si Si O Si Si Si Si Si O Si Si O Si O Si O O O O O Si O O O O O O Si O O O O O O O Si O O Si O O O O O Hf O O Hf O O O O O Hf Hf Hf O Hf O O O O Hf O O O Hf O O Hf Hf O O O O O O O Hf O O O Hf Hf Hf O O O O O O O O Hf O O O Hf Hf Hf O Hf O Hf O O Hf O O O O Hf Hf Hf O O Sc Nb Sc O O Sc O Nb Sc O O O O O O Sc O Sc O O O O", "tags": "0101110100101101000010010111110001110000000001010000111101111101111110002112122122111122222122111122112112122111211221212211211212222112112212211111111111111111111111", "positions_angstrom": [[8.918, 8.432, 8.428], [5.576, 1.106, 11.273], [9.775, 1.052, 7.194], [9.172, 9.321, 10.982], [10.372, 7.076, 10.105], [6.388, 9.348, 10.336], [4.837, 8.443, 8.026], [2.162, 8.247, 11.965], [6.283, 1.078, 8.642], [0.777, 1.049, 6.607], [8.634, 3.962, 14.251], [5.702, 6.305, 5.598], [1.25, 10.228, 10.531], [5.118, 6.966, 10.055], [7.134, 6.383, 6.47], [9.995, 7.602, 16.668], [3.78, 4.45, 5.343], [2.109, 9.531, 5.482], [1.842, 8.138, 6.324], [5.511, 2.351, 7.996], [0.299, 9.892, 12.969], [2.535, 3.349, 7.296], [4.111, 5.93, 5.994], [8.142, 4.251, 10.533], [6.579, 3.515, 7.774], [9.943, 7.027, 12.664], [0.636, 1.082, 9.909], [1.394, 5.598, 11.813], [10.429, 6.15, 11.434], [9.082, 8.05, 9.964], [4.159, 5.885, 7.617], [8.142, 3.76, 7.496], [2.794, 3.078, 8.866], [1.693, 9.762, 12.05], [2.594, 4.531, 11.534], [9.316, 2.136, 12.093], [8.94, 2.442, 6.895], [2.239, 0.499, 6.18], [9.228, 8.556, 6.838], [8.087, 7.658, 6.068], [5.133, 6.892, 8.461], [8.111, 5.044, 6.47], [3.501, 2.99, 6.032], [4.367, 2.756, 9.065], [4.866, 2.257, 6.522], [0.08, 1.941, 11.166], [2.849, 6.98, 5.675], [6.713, 4.839, 10.926], [3.508, 9.333, 8.356], [3.264, 0.193, 7.462], [6.653, 6.576, 8.012], [2.259, 8.384, 7.892], [7.781, 7.232, 10.456], [2.592, 3.41, 12.692], [3.864, 5.476, 11.95], [5.553, 0.199, 9.951], [0.204, 7.961, 6.38], [2.481, 4.228, 9.958], [8.026, 2.76, 11.309], [4.603, 5.933, 17.043], [7.562, 2.832, 14.713], [10.19, 7.505, 19.442], [8.663, 4.085, 9.006], [9.248, 9.727, 12.541], [4.02, 10.106, 9.708], [9.45, 4.883, 11.235], [6.307, 7.806, 10.837], [1.852, 1.86, 9.253], [9.656, 3.105, 13.317], [9.102, 10.183, 6.585], [2.8, 1.732, 5.25], [9.939, 0.973, 8.814], [10.739, 7.53, 23.161], [5.927, 2.096, 19.694], [6.924, 0.49, 17.216], [7.238, 2.282, 23.163], [8.999, 4.769, 19.892], [1.991, 3.575, 23.535], [3.738, 0.807, 21.774], [2.022, 5.146, 20.016], [10.737, 8.781, 21.577], [3.739, 2.28, 23.161], [3.524, 4.019, 14.376], [10.742, 5.67, 19.167], [9.887, 6.157, 17.367], [5.851, 5.404, 12.662], [8.989, 1.136, 23.588], [3.738, 6.058, 21.776], [7.24, 6.057, 21.775], [8.987, 8.825, 23.535], [8.989, 4.944, 22.063], [9.583, 4.797, 15.212], [10.74, 6.059, 21.772], [1.988, 1.134, 23.586], [3.808, 2.23, 19.809], [8.888, 10.111, 19.901], [2.276, 0.524, 15.733], [10.585, 2.451, 19.431], [3.739, 7.531, 23.162], [5.488, 1.134, 23.587], [0.318, 0.836, 18.192], [8.584, 0.762, 12.616], [10.738, 0.808, 21.775], [10.752, 8.874, 17.338], [6.038, 0.524, 14.491], [5.489, 6.384, 23.587], [7.547, 9.75, 15.348], [7.238, 8.78, 21.579], [10.738, 3.532, 21.581], [3.572, 3.47, 18.317], [7.172, 3.81, 19.415], [10.657, 9.328, 19.388], [7.24, 7.53, 23.162], [6.883, 3.546, 17.46], [4.47, 2.499, 15.691], [5.484, 3.575, 23.536], [8.985, 3.577, 23.537], [3.722, 0.774, 18.388], [7.239, 0.808, 21.776], [8.502, 2.146, 19.387], [8.991, 6.384, 23.588], [5.488, -0.306, 22.062], [0.382, 3.778, 18.062], [1.887, 1.991, 20.106], [3.738, 3.531, 21.577], [6.388, 2.195, 16.188], [7.198, 0.592, 19.252], [1.987, -0.305, 22.06], [5.455, 4.841, 19.872], [5.488, 4.945, 22.063], [5.488, 8.825, 23.536], [8.987, -0.304, 22.062], [7.238, 3.53, 21.579], [0.262, 7.165, 15.301], [3.678, 5.501, 18.795], [1.987, 8.825, 23.533], [4.693, 5.91, 14.394], [2.044, 3.441, 15.742], [3.739, 8.779, 21.578], [10.739, 2.281, 23.163], [0.956, 5.137, 16.101], [1.988, 4.945, 22.063], [1.987, 6.384, 23.588], [5.508, 9.943, 19.86], [2.923, 2.059, 16.927], [4.51, 7.446, 15.958], [6.379, 1.832, 12.828], [9.13, 0.342, 15.546], [8.546, 8.066, 16.119], [8.966, 6.874, 14.264], [2.114, 9.623, 19.851], [3.864, 9.218, 19.129], [2.916, 6.947, 13.171], [2.807, 0.163, 12.81], [6.084, 8.285, 15.762], [3.494, 8.379, 14.516], [6.002, 7.438, 12.374], [5.321, 3.488, 13.274], [2.222, 5.616, 14.565], [3.688, -0.104, 14.477], [4.072, 7.417, 19.35], [0.382, 0.16, 16.339], [1.936, 5.972, 17.654], [8.314, 8.912, 13.604], [3.862, 8.767, 17.234], [7.74, 5.203, 13.611]]}, "run_times": ["melt and quench of 2 cells with the learned potential PET-MAD, 64 runs (166 atoms): 2,977 to 4,756 s each on 4 vCPUs (AMD EPYC, Intel Xeon).", "r²SCAN relaxation, 128 runs (166 atoms): 106 to 1,069 s each on 16 vCPUs (AMD EPYC, Intel Xeon).", "HSE06 single point, 4 runs (166 atoms): 467 to 502 s each on 16 vCPUs (AMD EPYC)."]}